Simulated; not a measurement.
{"formula": "Ba3Cr2O8", "space_group": "C2", "property": "refractive index and optical absorption", "method": {"name": "r²SCAN+U by independent particles, moved to HSE06's gap, without excitons, local fields, phonons or spin–orbit coupling", "program": "dft", "known_error": "We have no test on magnets, and in our tests on 54 other crystals with direct gaps over 1.2 eV, it missed the refractive index measured below the gap by 3% on average."}, "notes": ["HSE06 can hold up moments and open a false gap in a compound that is really a metal, as many with one d electron or a mixed valence are.", "The onsets share the error of HSE06's gap. In our tests on 44 magnetic insulators of 3d metals, HSE06 missed the measured gap, mostly an edge of absorption, by 0.7 eV on average, and was usually too wide.", "Coordinates of k are in the reciprocal axes of the conventional cell.", "The remaining notes are on the crystal's structure and ground state.", "r²SCAN+U can choose the wrong magnetic order, or give one to a crystal that really has none.", "With a U, an order of the d orbitals can distort a crystal far more than it really does."], "caution": "Some of these results are doubtful; see the notes after them.", "values": {"refractive_index_at_long_wavelengths": 2.01, "electronic_permittivity": 4.04, "refractive_index_at_589_nm": 2.17, "refractive_index_at_589_nm_by_polarisation": {"at 11° from a": 2.12, "along b": 2.19, "at 35° from c": 2.2}, "birefringence_at_long_wavelengths": 0.042, "birefringence_at_589_nm": 0.072, "abbe_number": null, "onset_of_direct_absorption_at_1_per_μm_eV": 2.32, "onset_above_band_gap_eV": 0.0, "onset_of_direct_absorption_at_10_per_μm_eV": 2.5, "direct_absorption_at_589_nm_per_μm": 0, "efficiency_of_an_ideal_solar_cell_0.5_μm_thick_by_direct_absorption_percent": 10.4}, "structure": {"cell": {"a": 9.949, "b": 5.754, "c": 7.851, "beta": 114.82}, "sites": [["Ba", "2a", 0, 0, 0], ["Ba", "4c", 0.2057, 0.9772, 0.6178], ["Cr", "4c", 0.0931, 0.4771, 0.7795], ["O", "4c", 0.0116, 0.721, 0.2986], ["O", "4c", 0.017, 0.239, 0.3077], ["O", "4c", 0.1705, 0.4456, 0.0142], ["O", "4c", 0.2262, 0.4837, 0.6964]], "relaxed_in": "r²SCAN+U (U = 1 eV on Cr)", "starting_structure": "a measured one from the Crystallography Open Database"}, "ground_state": {"method": "r²SCAN+U", "program": "dft", "energy_above_hull_meV_per_atom": 0, "magnetic_order": "ferromagnetic"}, "notes_on_the_results": {"notes": ["Every transition is moved up by 1.73 eV, which makes the least direct gap 2.32 eV, as in HSE06. That is also its band gap.", "The transition across r²SCAN+U's least direct gap, at the zone-boundary point k = (0.5, 0.5, 0), is weak: its Kane energy 2|p|²/m is 0.01 eV, as a mean over polarisations. No transition at that point up to 3.0 eV higher has a mean Kane energy of 1 eV.", "The polarisations' onsets lie close together: their spread, from where one reaches 1 per μm to where all do, is 0.03 eV.", "Up to 9 eV, the mean ε₂, smoothed, has 5 peaks, of which the lowest in energy and the most prominent are 2.5 at 2.5 eV, 2.0 at 5.2 eV, 2.1 at 6.0 eV and 5.0 at 7.5 eV.", "The mean index rises by 0.2395 from 656 to 486 nm, for an Abbe number of 4.9, which doesn't count, since the crystal absorbs at or near those wavelengths.", "Sunlight (AM1.5G) offers 8.6 mA/cm² above the band gap of 2.32 eV, of which a film 500 nm thick on a mirror, with no reflection at its front, absorbs 5.6. With only the radiative loss of a perfect absorber with that gap, a film's efficiency would be 10.4%. That is as uncertain as the absorption near the edge.", "The shift exceeds the gap that it corrects, so the strength of the absorption near the edge is uncertain. Where that absorption is strong, the index is uncertain too, even at long wavelengths. In a magnet one shift for all transitions is crude, and those within an ion's own shell, which colour many such crystals, are missing.", "The remaining notes are on the crystal's structure and ground state.", "The crystal's relaxation began in space group R-3m with 13 atoms in the primitive cell, and didn't keep that symmetry.", "In our tests on oxides of tetravalent or pentavalent Cr, so narrow a gap in r²SCAN with a U was typically a quarter of HSE06's. So it may be several times too narrow, though the only one that we could set against measurement was too wide."]}, "run_times": {"this_property": ["HSE06 single point with band energies (13 atoms, 45 k-points, bands at 3 k-points, spin-polarised): 2.4 min on 16 vCPUs (AMD EPYC).", "r²SCAN+U single point with independent-particle optics, 2 runs (13 atoms, 240 k-points, spin-polarised): 60 s (1 k-point for the optics, 43 empty bands) and 15 min (68 empty bands) on 16 vCPUs (AMD EPYC).", "Together these used 5.0 vCPU-hours."]}}